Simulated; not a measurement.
{"formula": "Cs3RhF7", "space_group": "P4/mbm", "property": "magnetic ordering temperature, exchange couplings and magnons", "method": {"name": "r²SCAN fit to collinear orders' energies, with a classical Monte Carlo", "program": "The DFT code and UppASD 6.0.2", "known_error": "On insulators in our tests, it came within a quarter of the measured ordering temperature for 8 of 17, and was mostly too high."}, "notes": ["These values belong to the calculated collinear order, which may well not be the real one, and another order would have others.", "The couplings are from the energies of collinear orders, with the relaxed crystal held. 13 runs were made, in cells of up to 44 atoms. The k-meshes have 24 to 54 points.", "The Curie–Weiss temperature is much rougher than an ordering temperature, and can have the wrong sign where couplings compete.", "With the same couplings, quantum spins S would have mean-field and Curie–Weiss temperatures (S + 1)/S times as large as these classical ones.", "The remaining notes are on the crystal's structure and ground state.", "r²SCAN can choose the wrong magnetic order, or give one to a crystal that really has none."], "caution": "Some of these results are doubtful; see the notes after them.", "structure": {"cell": {"a": 8.408, "c": 6.33}, "sites": [["Cs", "2a", 0, 0, 0], ["Cs", "4h", 0.188, 0.688, 0.5], ["Rh", "2d", 0, 0.5, 0], ["F", "2b", 0, 0, 0.5], ["F", "4g", 0.1599, 0.6599, 0], ["F", "8k", 0.386, 0.886, 0.2166]], "relaxed_in": "r²SCAN", "starting_structure": "a calculated one from the Alexandria database"}, "values": {"curie_temperature_K": null}, "ground_state": {"method": "r²SCAN", "program": "dft", "energy_above_hull_meV_per_atom": 0, "magnetic_order": "ferromagnetic", "kind_of_order_is_decided_in_this_method": false}, "notes_on_the_results": {"notes": ["The fit is too poor for any of the figures below to be given as a value. Such a misfit comes from couplings of more than two spins, from orbitals that are filled differently in different orders, or from longer couplings than could be fitted.", "They are fitted to E = −Σ J e·e over pairs of unit vectors, so a positive J favours parallel spins. There are 4 couplings, out to 8.7 Å, which take in those of longer bonds. Of the couplings, 3 are too small to tell from none, and taken as none. The fit misses the energies by 0.03 meV per spin, where those energies span 0.14 meV per spin. The spins are Rh 1.0 μB, by the orders' net moments.", "The chief couplings in meV, each with the first atom's number of such neighbours: Rh–Rh −0.02 (4 at 8.41 Å).", "All of one atom's couplings add up to: Rh −0.09 meV.", "Cooled in UppASD, the model ends in a spiral or canted state, 0.09 meV per spin below this order. In that state the Rh–Rh pairs at 8.41 Å that are parallel in this order have a mean cosine of −1.00.", "In a classical Monte Carlo (UppASD) the cooled state orders at 0.15 K, against 0.35 K in mean field. That state isn't the collinear order that was calculated. In one direction its order has next to no stiffness, since its layers or chains are hardly coupled or since couplings cancel, and a lone layer or chain of such spins never quite orders. So the Monte Carlo's figure is only an estimate: the temperature at which the order spreads across the finite sample that was simulated, or across one of its layers. Whether and where the real crystal orders would depend on its anisotropy and on quantum fluctuations, which are left out. The Curie–Weiss temperature is −0.35 K for these classical spins.", "The remaining notes are on the crystal's structure and ground state.", "The magnetic order is undecided, since the lowest states are too close to rank with confidence.", "Without a U, the gap in r²SCAN of a compound with moments on an open d shell can be several times too narrow.", "The ground state leaves out spin–orbit coupling, which is strong on Rh, and can change or remove the moments, and with them the order and any gap."]}, "run_times": {"this_property": ["r²SCAN single point, 12 runs (spin-polarised): from 6 s (22 atoms, 54 k-points) to 2.0 min (44 atoms, 24 k-points) on 16 vCPUs, summing to 7.3 min.", "r²SCAN single point (22 atoms, 54 k-points, spin-polarised): 30 s on 4 vCPUs (Intel Xeon).", "UppASD, classical Heisenberg Monte Carlo temperature scan with the model's ground state (2 spins and 4 couplings per cell, supercells of some thousands of spins): 30 s on 16 vCPUs (AMD EPYC).", "Together these used 2.1 vCPU-hours."]}}